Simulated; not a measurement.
{"formula": "Co3Pt", "space_group": "P6_3/mmc", "property": "core-level shift in X-ray photoemission", "of": {"line": "Co 2p", "reference": "CoTe₂, in space group 164"}, "method": {"name": "r²SCAN without spin–orbit coupling, with a core electron lifted to the Fermi level on one atom in a supercell of 48 atoms, and the valence electrons relaxed (ΔSCF). Our own script subtracts the reference crystal's result", "program": "VASP 6.6.1", "known_error": "Our only tests on magnets were ten lines of Fe, Co, Ni, NiO, Co₃Sn₂S₂, CuBi₂O₄ and VN (to which r²SCAN gives moments), of which divalent Cu's lay 1.5 eV below the measured one, and the others from 0.7 below to 0.4 above, while in ionic oxides without moments most lines were about 1 eV too high."}, "notes": ["A positive shift is a higher binding energy than the reference's. The initial-state part is from the level's depth in the ground state, and the screening part is positive where the hole is screened less well than in the reference. Satellites, vibrations and surfaces are left out.", "The level's depth is from the crystal's own cell, and the screening part from two runs of the supercell with the same settings, with the hole and without. There the hole's atom is a species of its own, and the others may have softer PAW files.", "The reference was calculated at its structure as relaxed in r²SCAN+rVV10.", "The remaining notes are on the crystal's structure and ground state.", "r²SCAN can give a metal moments that are too large, or that the real one lacks, and can choose the wrong order."], "caution": "Some of these results are doubtful; see the notes after them.", "values": {"binding_energy_from_the_fermi_level_eV": 778.42, "binding_energy_shift_eV": 0.36, "initial_state_part_eV": 0.88, "screening_part_eV": -0.53, "counted_from": "the Fermi level", "reference_counted_from": "the Fermi level"}, "structure": {"cell": {"a": 5.194, "c": 4.108}, "sites": [["Co", "6h", 0.8433, 0.6866, 0.25], ["Pt", "2c", "1/3", "2/3", 0.25]], "relaxed_in": "r²SCAN", "starting_structure": "a calculated one from the Materials Project"}, "ground_state": {"method": "r²SCAN", "program": "our DFT code", "energy_above_hull_meV_per_atom": 0, "magnetic_order": "ferromagnetic"}, "notes_on_the_results": {"notes": ["The spins were started in the crystal's ferromagnetic order. The reference, CoTe₂, is calculated with no moments allowed, so any shift includes what the moments themselves do. The calculated moment on Co, if it is real, would split the line into a multiplet. That is left out, since the level is averaged over both spins, so a spectrum's tallest peak may lie elsewhere. The hole changes its atom's valence moment from 2.1 to 0.9 μB. A real line then has satellites, and this is the energy of its best screened part."]}, "run_times": {"this_property": ["VASP, r²SCAN ground state with its core levels, 2 runs: 1.9 min (3 atoms, 3,600 k-points) and 4.0 min (8 atoms, 1,200 k-points, spin-polarised) on 16 vCPUs (AMD EPYC).", "VASP, r²SCAN ΔSCF core-level binding energy from a ground state and a core-hole run, 2 runs: 18 min (54 atoms, 25 k-points) and 56 min (48 atoms, 4×4×4 k-mesh, spin-polarised) on 16 vCPUs.", "Together these used 21 vCPU-hours.", "Its runs, timed or not, include those on its reference."]}}